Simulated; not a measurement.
{"formula": "Cr2Ta2O11", "space_group": "R-3m", "property": "one free layer's structure and bands, and the energy to peel it off the crystal", "method": {"name": "r²SCAN+rVV10, with HSE06 for the gap that is marked so", "program": "dft", "known_error": "In our tests its exfoliation energies lay within the wide scatter of measurements for three crystals and 35% under the one measurement for a fourth, the gaps of 11 monolayers were on average a fifth narrower than tunnelling spectra give on a substrate (which itself narrows them), and the ionisation energies of three dichalcogenides were within 0.15 eV of the usual values on a substrate, so that with the narrow gaps their affinities came out 0.4 to 0.6 eV too large, while wide-gap BN's ionisation energy was 1.5 eV too small. Those tests were all without HSE06."}, "notes": ["The layer's other figures leave out spin–orbit coupling.", "The shortest contact between the crystal's layers is O–O.", "The layer was relaxed with about 14 Å of vacuum between its images, keeping its symmetry, and wasn't tested for distortions or unstable vibrations. Its cell is converged to about 0.3% by its stress, with any steps made between relaxations in fixed cells.", "The space group and the ground state are the bulk crystal's, as are the sizes of the errors in the later notes, though their warnings about the method hold for the layer too.", "The remaining notes are on the crystal's structure and ground state.", "The gap in r²SCAN+rVV10 is typically 20 to 30% too narrow, by our tests."], "caution": "Some of these results are doubtful; see the notes after them.", "values": {"exfoliation_energy_meV_per_Å2": 23.9, "exfoliation_energy_meV_per_atom": 42, "layer_band_gap_eV": 2.26, "layer_gap_is_direct": true, "layer_valence_top_at": "Γ", "layer_conduction_bottom_at": "Γ", "layer_band_gap_hse06_eV": 3.22, "layer_band_gap_with_spin_orbit_eV": 2.19, "layer_ionisation_energy_eV": 8.71, "layer_electron_affinity_eV": 6.45, "layer_magnetic_order": "none", "layer_thickness_between_outermost_nuclei_Å": 8.77, "layer_strain_when_freed_percent": 0.0, "layer_spacing_in_the_crystal_Å": 7.93, "shortest_contact_between_layers_Å": 3.04}, "structure": {"free_layer": {"layer_group_in_its_standard_setting": "p-3m1", "cell": {"a": 5.527, "b": 5.527, "gamma": 120.0}, "columns": ["element", "x", "y", "height_Å"], "atoms": [["Cr", 0.0, 0.0, -2.829], ["Cr", 0.0, 0.0, 2.829], ["Ta", 0.6667, 0.3333, -1.027], ["Ta", 0.3333, 0.6667, 1.027], ["O", 0.0, 0.0, -4.384], ["O", 0.3296, 0.1648, -2.283], ["O", 0.8352, 0.1648, -2.283], ["O", 0.8352, 0.6704, -2.283], ["O", 0.0, 0.5, 0.0], ["O", 0.5, 0.0, 0.0], ["O", 0.5, 0.5, 0.0], ["O", 0.1648, 0.3296, 2.283], ["O", 0.1648, 0.8352, 2.283], ["O", 0.6704, 0.8352, 2.283], ["O", 0.0, 0.0, 4.384]], "relaxed_in": "r²SCAN+rVV10"}, "bulk_crystal": {"cell": {"a": 5.527, "c": 23.794}, "sites": [["Cr", "6c", 0, 0, 0.3815], ["Ta", "6c", 0, 0, 0.1236], ["O", "6c", 0, 0, 0.3157], ["O", "9d", 0.5, 0, 0.5], ["O", "18h", 0.1645, 0.8355, 0.5957]], "relaxed_in": "r²SCAN+rVV10", "starting_structure": "a calculated one from the Open Quantum Materials Database"}}, "ground_state": {"method": "r²SCAN+rVV10", "program": "dft", "energy_above_hull_meV_per_atom": 0, "magnetic_order": "none"}, "notes_on_the_results": {"notes": ["Where the edges lie is less sure than the gap, since other valleys may come close.", "In HSE06, by the DFT code, at the same positions and without spin–orbit coupling, the layer's gap is 3.22 eV, direct or nearly so. The crystal's gap in HSE06 is 3.18 eV.", "In the DFT code's r²SCAN+rVV10, the layer's gap is 2.19 eV with spin–orbit coupling and 2.26 eV without."]}, "run_times": {"this_property": ["r²SCAN+rVV10 single point, 5 runs (15 atoms): from 8 s (4×4×4 k-mesh) to 10 s (16 k-points, cell with vacuum) on 4 vCPUs (AMD EPYC), summing to 45 s.", "r²SCAN+rVV10 relaxation in a fixed cell, 2 runs (15 atoms, 16 k-points, cell with vacuum, 6 steps): 11 to 17 s each on 4 vCPUs (AMD EPYC).", "r²SCAN+rVV10 single point with band energies, 2 runs (15 atoms, 16 k-points, bands at 33 k-points, cell with vacuum): 9 to 11 s each on 16 vCPUs (AMD EPYC).", "r²SCAN+rVV10 single point with band energies, 2 runs (15 atoms, 16 k-points, bands at 8 k-points, cell with vacuum): 11 to 15 s each on 4 vCPUs (AMD EPYC).", "HSE06 single point with band energies, 2 runs (15 atoms): 24 s (49 k-points, bands at 1 k-point) and 25 s (16 k-points, bands at 2 k-points, cell with vacuum) on 16 vCPUs (AMD EPYC).", "r²SCAN+rVV10+SOC single point with band energies (15 atoms, 16 k-points, bands at 9 k-points, cell with vacuum): 11 s on 16 vCPUs (AMD EPYC).", "Together these used 28 vCPU-minutes."]}}